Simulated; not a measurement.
{"formula": "CuMgInTe3", "space_group": "Cm", "property": "electric field gradients and quadrupole couplings", "method": {"name": "r²SCAN+rVV10", "program": "dft", "known_error": "In our tests on 74 crystals, 83 quadrupole couplings of various elements lay typically 10% from the measured ones, and within 25% four times in five, though small ones can be far off."}, "notes": ["The gradients are for atoms at rest. Vzz is the tensor's principal value of largest size. A coupling is the size of eQVzz/h, for the isotope's tabulated quadrupole moment Q (Stone, IAEA, INDC(NDS)-0833, 2021). A site's number counts its element's sites in the structure's order.", "Spin–orbit coupling is left out, which can move the gradients at and beside In and Te. In our tests it moved some heavy elements' by next to nothing, and Bi's in Bi₂Se₃ by over half.", "The remaining notes are on the crystal's structure and ground state.", "r²SCAN+rVV10 puts Cu's and Ag's filled d levels too high, so such a compound's gap is typically 0.6 to 1.1 eV too narrow, and can close.", "With spin–orbit coupling a gap in r²SCAN+rVV10 is usually too narrow, so it needn't be nearer the real one than the gap without."], "caution": "Some of these results are doubtful; see the notes after them.", "values": {"sites": {"Cu": {"Vzz_1e21_V_per_m2": -1.57, "asymmetry": 0.98, "isotope": "63Cu", "quadrupole_coupling_size_MHz": 8.37, "highest_NQR_line_MHz": 4.81}, "Mg": {"Vzz_1e21_V_per_m2": -0.39, "asymmetry": 0.76, "isotope": "25Mg", "quadrupole_coupling_size_MHz": 1.86, "highest_NQR_line_MHz": 0.513}, "In": {"Vzz_1e21_V_per_m2": -4.95, "asymmetry": 0.71, "isotope": "115In", "quadrupole_coupling_size_MHz": 92.4, "highest_NQR_line_MHz": 14.7}, "Te1": {"Vzz_1e21_V_per_m2": -23.6, "asymmetry": 0.57}, "Te2": {"Vzz_1e21_V_per_m2": 29.1, "asymmetry": 0.07}, "Te3": {"Vzz_1e21_V_per_m2": 25.9, "asymmetry": 0.18}}}, "structure": {"cell": {"a": 14.748, "b": 4.443, "c": 6.277, "beta": 115.18}, "sites": [["Cu", "2a", 0, 0, 0], ["Mg", "2a", 0.3384, 0, 0.3245], ["In", "2a", 0.6631, 0, 0.6373], ["Te", "2a", 0.1572, 0, 0.9131], ["Te", "2a", 0.4985, 0, 0.2042], ["Te", "2a", 0.8448, 0, 0.5957]], "relaxed_in": "r²SCAN+rVV10", "starting_structure": "a calculated one, made by putting other elements into a structure from the Materials Project or the Crystallography Open Database and relaxing it with the learned potential PET-OMat"}, "ground_state": {"method": "r²SCAN+rVV10", "program": "dft", "energy_above_hull_meV_per_atom": 27, "magnetic_order": "none"}, "notes_on_the_results": {"notes": ["By Löwdin's projections, Cu's d orbitals hold 9.86 electrons, and dxy + dx²−y² − (dxz + dyz)/2 − dz² is 0.00, with z along the axis of Vzz. These counts move charge from anions to cations, so they compare only between sites with like neighbours, and to about 0.03 electron. A positive imbalance makes Vzz more positive, but uneven p orbitals, which aren't counted, often outweigh it.", "Where the asymmetry is near 1, Vzz's sign and axis say little."]}, "run_times": {"this_property": ["r²SCAN+rVV10 single point with electric field gradients (6 atoms, 192 k-points): 25 s on 4 vCPUs (AMD EPYC).", "r²SCAN+rVV10 single point (6 atoms, 192 k-points): 31 s on 4 vCPUs (AMD EPYC).", "Together these used 3.7 vCPU-minutes."]}}